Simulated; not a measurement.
{"formula": "C8H6AgN3O2", "space_group": "P2_1/c", "property": "Bader charges", "method": {"name": "r²SCAN+rVV10, with Bader's analysis of the density", "program": "our DFT code", "known_error": "In our tests on over 100 crystals, our DFT code's and VASP's mean charges of an element differed by 0.01 e in the median, and by about 0.3 e at most, in perchlorates, where our DFT code's match a calculation with all the electrons."}, "notes": ["Sites are numbered by element in the order of the structure's list, and are given only where an element's atoms differ by 0.05 e or more.", "A Bader charge is not an oxidation state: in a salt it's usually smaller, and in an alloy it also counts how the atoms share the space.", "Our own script averages the atoms' charges, and gives any maximum of the density on a bond between two like atoms of a non-metal or metalloid to those atoms.", "The remaining notes are on the crystal's structure and ground state.", "r²SCAN+rVV10 puts Cu's and Ag's filled d levels too high, so such a compound's gap is typically 0.6 to 1.1 eV too narrow, and can close."], "structure": {"cell": {"a": 13.691, "b": 4.366, "c": 16.233, "beta": 124}, "sites": [["Ag", "4e", 0.1277, 0.1883, 0.3435], ["C", "4e", 0.1202, 0.6325, 0.1212], ["C", "4e", 0.1584, 0.6595, 0.7103], ["C", "4e", 0.2764, 0.6544, 0.0842], ["C", "4e", 0.2821, 0.674, 0.514], ["C", "4e", 0.3675, 0.0372, 0.6531], ["C", "4e", 0.3816, 0.683, 0.5103], ["C", "4e", 0.4663, 0.0381, 0.6501], ["C", "4e", 0.4738, 0.6371, 0.0808], ["O", "4e", 0.0966, 0.6936, 0.7464], ["O", "4e", 0.2414, 0.0207, 0.2408], ["N", "4e", 0.1129, 0.5721, 0.492], ["N", "4e", 0.1692, 0.7249, 0.0661], ["N", "4e", 0.1794, 0.5113, 0.4597], ["H", "4e", 0.0247, 0.6393, 0.0713], ["H", "4e", 0.1491, 0.101, 0.648], ["H", "4e", 0.3605, 0.1751, 0.7051], ["H", "4e", 0.3851, 0.5528, 0.4551], ["H", "4e", 0.445, 0.1244, 0.4157], ["H", "4e", 0.4584, 0.6764, 0.7974]], "relaxed_in": "r²SCAN+rVV10", "starting_structure": "a measured one from the Crystallography Open Database"}, "values": {"mean_charges_e": {"Ag": 0.65, "C": 0.36, "O": -1.25, "N": -0.53, "H": 0.1}, "charges_of_unlike_sites_e": {"C1": 0.31, "C2": 1.76, "C3": 0.4, "C4": 0.43, "C5": 0.0, "C6": -0.01, "C7": -0.02, "C8": -0.03, "N1": -0.07, "N2": -0.86, "N3": -0.68, "H1": 0.1, "H2": 0.14, "H3": 0.12, "H4": 0.08, "H5": 0.08, "H6": 0.08}, "mean_basin_volumes_Å3": {"Ag": 23.7, "C": 9.2, "O": 16.5, "N": 11.2, "H": 5.8}}, "ground_state": {"method": "r²SCAN+rVV10", "program": "our DFT code", "energy_above_hull_meV_per_atom": 289, "magnetic_order": "none"}, "notes_on_the_results": {"notes": ["The remaining notes are on the crystal's structure and ground state.", "Its volume ends 6% smaller than in the measured structure from which it began. The calculation leaves out thermal and zero-point expansion."]}, "run_times": {"this_property": ["Our DFT code, r²SCAN+rVV10 single point with Bader charges (80 atoms, 56 k-points): 52 s on 16 vCPUs (AMD EPYC)."]}}